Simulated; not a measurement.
{"formula": "WNiPt", "space_group": "Imm2", "property": "electric field gradients and quadrupole couplings", "method": {"name": "r²SCAN", "program": "our DFT code", "known_error": "These runs use's own PAW data, which differ from the ground state's."}, "notes": ["The gradients are for atoms at rest. Vzz is the tensor's principal value of largest size. A coupling is the size of eQVzz/h, for the isotope's tabulated quadrupole moment Q (Stone, IAEA, INDC(NDS)-0833, 2021).", "Spin–orbit coupling is left out, which can move the gradients at and beside W and Pt. In our tests it moved some heavy elements' by next to nothing, and Bi's in Bi₂Se₃ by over half.", "We haven't compared a gradient at W and Pt with measurement, so the known error doesn't cover it."], "caution": "Some of these results are doubtful; see the notes after them.", "structure": {"cell": {"a": 2.724, "b": 3.771, "c": 8.023}, "sites": [["W", "2a", 0, 0, 0], ["Ni", "2a", 0, 0, 0.3423], ["Pt", "2a", 0, 0, 0.673]], "relaxed_in": "r²SCAN", "starting_structure": "a calculated one from the Alexandria database"}, "values": {"sites": {"W": {"Vzz_1e21_V_per_m2": -5.44, "asymmetry": 0.15}, "Ni": {"Vzz_1e21_V_per_m2": -2.89, "asymmetry": 0.65, "isotope": "61Ni", "quadrupole_coupling_size_MHz": 11.3, "highest_NQR_line_MHz": 6.05}, "Pt": {"Vzz_1e21_V_per_m2": -2.27, "asymmetry": 0.96, "Vzz_axis": "along a (towards a neighbouring Pt)"}}}, "ground_state": {"method": "r²SCAN", "program": "our DFT code", "energy_above_hull_meV_per_atom": 8, "magnetic_order": "none"}, "notes_on_the_results": {"notes": ["By Löwdin's projections in our DFT code, Pt's d orbitals hold 8.83 electrons, and dxy + dx²−y² − (dxz + dyz)/2 − dz² is −0.07, with z along the axis of Vzz. These counts move charge from anions to cations, so they compare only between sites with like neighbours, and to about 0.03 electron. A positive imbalance makes Vzz more positive, but uneven p orbitals, which aren't counted, often outweigh it.", "The gradient at Pt is what is left of large parts that cancel.", "The gradient at Ni is less sure than the known error says. In our repeats of gradients over 0.3 × 10²¹ V/m² that passed our other checks, our DFT code's and VASP's sizes differed by over a quarter at 17 of 48 sites of Ni, against 4% of the sites of most other elements.", "At W and Ni, a coarser mesh of k-points may change the gradient by up to a quarter, or by 0.04 × 10²¹ V/m² where it is small.", "Where the asymmetry is near 1, Vzz's sign and axis say little."]}, "run_times": {"this_property": ["Our DFT code, r²SCAN single point with electric field gradients (3 atoms, 24,000 k-points): 2.4 min on 4 vCPUs (Intel Xeon).", "Our DFT code, r²SCAN single point with electric field gradients on a coarser k-mesh as a check (3 atoms, 9,000 k-points): 72 s on 4 vCPUs (Intel Xeon).", "Our DFT code, r²SCAN single point (3 atoms, 5,488 k-points): 47 s on 4 vCPUs (AMD EPYC).", "Together these used 18 vCPU-minutes."]}}